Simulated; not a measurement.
{"formula": "ScPd2Sn0.25Al0.75", "space_group": "Fm-3m", "property": "random alloy", "of": {"alloy": "ScPd2Sn1-xAlx", "x": 0.75}, "method": {"name": "r²SCAN on a special quasirandom cell of 64 atoms, at 0 K and without the entropy of mixing", "program": "The DFT code, and icet 4.0 for the arrangement", "known_error": "We have no test on such alloys, and in our tests on eight alloys of two metals, the mixing energy missed the measured or fitted one by 17 meV per atom on average, and by 48 in Cu–Au."}, "notes": ["Neither end member was found to have moments, and the cell was calculated without spin.", "The cell holds only 4 Sn atoms, so it is a rough stand-in for a random alloy.", "The distances are means over each shared site's 8 nearest atoms.", "The formation energy is relative to hcp Sc (ferromagnetic in r²SCAN, unlike the real metal; the moments lower that metal by about 40 meV per Sc atom), fcc Pd (ferromagnetic in r²SCAN, unlike the real metal; the moments lower that metal by about 10 meV per Pd atom), fcc Al and grey Sn.", "r²SCAN puts grey tin, the reference for Sn, about 0.1 eV per atom too far below white tin, the metal (against the real difference in Mehl et al., arXiv:2010.07168). So a metal's formation energy can be about 0.1 eV too high for each Sn atom, as our fit to measured intermetallics also finds, with a wide scatter. That changes its energy above the hull only where elemental Sn is a competing phase."], "values": {"mixing_energy_meV_per_atom": -0.9, "interaction_parameter_eV_per_shared_site": -0.019, "formation_energy_eV_per_atom": -0.946, "density_g_per_cm3": 7.82, "volume_Å3_per_atom": 16.34, "volume_above_vegards_law_percent": 0.1, "mean_nearest_neighbour_distances_Å": {"Pd–Sn": 2.85, "Pd–Al": 2.74}}, "structure": {"cell": {"a": 6.394}, "sites": [["Sc", "4a", 0, 0, 0], ["Pd", "8c", 0.25, 0.25, 0.25], [{"Sn": 0.25, "Al": 0.75}, "4b", 0.5, 0.5, 0.5]], "relaxed_in": "r²SCAN", "starting_structure": "one between the relaxed ScPd2Sn and ScPd2Al, both begun in the structure of ScPd2Sn, which is a measured one from the Crystallography Open Database"}, "ground_state": {"method": "r²SCAN", "program": "dft", "energy_above_hull_meV_per_atom": 0}, "notes_on_the_results": {"notes": ["By a learned potential, ScPd2Sn would distort in this structure and gain 7 meV per atom. Its energy and volume leave that out, while the alloy's cell was free to distort, so the mixing energy may be too low, and the departure from Vegard's law may be the distortion's.", "The mixing energy takes the end members on the cell's own k-points, and would be −0.8 meV per atom with them on their usual meshes. In our tests on small cells of metals, the k-points left errors of up to 4 meV per atom in the mixing energy.", "The structure is the supercell's average, in ScPd2Sn's symmetry, and the atoms lie up to 0.23 Å from its sites. A learned potential took the relaxation's first steps, and DFT finished it."]}, "run_times": {"this_property": ["r²SCAN single point, 6 runs: from 4 s (4 atoms, 5×5×5 k-mesh, spin-polarised) to 11 s (4 atoms, 8×8×8 k-mesh, spin-polarised, light settings) on 4 vCPUs, summing to 36 s.", "r²SCAN single point (8 atoms, 256 k-points, spin-polarised, light settings): 6 s on 16 vCPUs (Intel Xeon).", "r²SCAN relaxation, 2 runs (4 atoms): 6 s (8×8×8 k-mesh, 5 steps) and 9 s (15×15×15 k-mesh, 4 steps) on 4 vCPUs.", "r²SCAN single point with band energies (4 atoms, 9×9×9 k-mesh, bands at 108 k-points): 5 s on 4 vCPUs (AMD EPYC).", "r²SCAN single point with density of states (4 atoms, 2,000 k-points): 4 s on 4 vCPUs (AMD EPYC 9R45).", "r²SCAN+SOC single point with density of states (4 atoms, 2,000 k-points): 8 s on 16 vCPUs (AMD EPYC).", "The learned potential PET-MAD, first guess at the structure, which DFT may not use (4 atoms): 13 s on 4 vCPUs (AMD EPYC).", "r²SCAN single point, 7 runs: from 5 s (4 atoms, 8×8×8 k-mesh, light settings) to 11 s (8 atoms, 256 k-points, spin-polarised, light settings) on 4 vCPUs (AMD EPYC), summing to 52 s.", "r²SCAN single point, 3 runs: from 17 s (4 atoms, 1,536 k-points) to 2.8 min (64 atoms, 96 k-points) on 16 vCPUs (AMD EPYC), summing to 3.4 min.", "r²SCAN relaxation, 2 runs (4 atoms, 4 steps): 8 s (9×9×9 k-mesh) and 14 s (15×15×15 k-mesh) on 4 vCPUs (AMD EPYC).", "r²SCAN relaxation (64 atoms, 48 k-points, 4 steps): 3.0 min on 16 vCPUs (AMD EPYC).", "r²SCAN single point with band energies (4 atoms, 9×9×9 k-mesh, bands at 132 k-points): 8 s on 4 vCPUs (AMD EPYC).", "The learned potential PET-MAD, relaxations of the shaken end members, with the choice of their supercell (64 atoms): 1.8 min on 4 vCPUs (AMD EPYC).", "icet and the learned potential PET-MAD, search for a special quasirandom structure, and its relaxation to start DFT from (64 atoms): 36 s on 4 vCPUs (Intel Xeon).", "Together these used 2.1 vCPU-hours.", "Of these, the runs added for a random alloy's supercell (methods run: r²SCAN, a learned potential) used 2.0 vCPU-hours.", "A calculation may also rest on runs that weren't added for it.", "Its runs, timed or not, include those on its pure end members."]}}